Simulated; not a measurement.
{"material": "amorphous La₀.₈Sm₀.₂O₁.₅ on 4H-SiC", "family": "amorphous insulators on GaN and silicon carbide", "design": {"channel": "4H-SiC", "host": "La", "guest": "Sm", "share": 0.2, "nitrogen": 0}, "what": "one periodic stack of amorphous La₀.₈Sm₀.₂O₁.₅ and 4H-SiC(0001), with two interfaces", "formula": "La27Sm7C120H24O63Si120", "method": "Quenched from the melt with the learned potential PET-MAD, and partly relaxed in r²SCAN (our DFT code) with the channel's inner planes held. The barriers use this stack's line-up, HSE06 edges for the channel, and dielectric-dependent PBE0 edges for the vibrating glass. The channel is two mirrored halves, whose backs are capped with hydrogen and face each other across a gap.", "check_against_measurements": {"summary": "Barriers for holes were compared with 18 photoemission values from three groups, mostly of simple oxides on GaN. A change of insulator within one group's values was 0.63 eV off, against 1.03 eV for predicting no change, but among the metal oxides alone it was hardly better than predicting no change. Barriers for electrons failed the same check (1.6 eV off, no better than no change), and oxynitrides, the interface's own dipole and the other properties are unchecked.", "properties": {"barrier for holes": {"bar": "missed, with an error in a change of 0.63 eV, where 0.5 was allowed and predicting no change gives 1.03", "least_change_taken_as_resolved": "0.65 eV"}}, "failed": {"barrier for electrons": "an error in a change of 1.63 eV, against a bar of 0.50 and 1.60 for predicting no change"}}, "known_limit": "Against 12 measured cases on GaN and SiC, ten of this method's conduction edges were within about 0.8 eV, as often high as low. MgO's was about 3 eV too low, and that of an oxide of Al and Ti 1.5 eV too high. So a change in the barrier for electrons between insulators was no better than predicting none. Where our DFT code holds a lanthanide's 4f shell in the core, it uses pslibrary's PAW files with an added f projector. That projector was set by agreement with VASP, so a repeat in VASP isn't wholly independent.", "caveats": ["The learned potential treated Sm as Y. DFT has Sm with its 4f shell in the core, so the edges leave out any 4f levels.", "By our own rule, a cell is partly crystallised if its cations' strongest Bragg peak is over half a perfect crystal's. Glassy ones have 0.15 to 0.4 of it, and some lie between.", "The hybrid's gaps of these glasses can miss those of real films by about 2 eV either way. Silica's is 9.9 eV against a measured 8.9 (Afanas'ev and Stesmans, 2000), and MgO's barriers on GaN are 2.3 eV for holes and 0.1 for electrons, against a measured 1.2 and 2.8 (Supardan and colleagues, 2019)."], "caution": "Some of these results are doubtful; see the notes after them.", "quench_ps": 13.8, "partly_crystallised": false, "strongest_bragg_peak_of_the_cations": 0.455, "barriers_ev": {"electrons": 0.721, "holes": 1.41}, "r2scan_gap_at_one_k_point_ev": 1.829, "largest_force_left_ev_angstrom": 0.028, "structure_from_learned_potential": {"lattice_angstrom": [[9.228, 5.328, 0.0], [-9.228, 5.328, 0.0], [0.0, 0.0, 46.173]], "sites_fractional": [["Si", 0.0028, 0.5037, 0.5943], ["Si", 0.1632, 0.8336, 0.5944], ["Si", 0.9931, 0.9986, 0.5928], ["Si", 0.168, 0.3333, 0.596], ["Si", 0.335, 0.6641, 0.5941], ["Si", 0.3324, 0.1652, 0.5944], ["Si", 0.5062, 0.5003, 0.5935], ["Si", 0.6657, 0.8318, 0.5933], ["Si", 0.498, 0.9975, 0.5957], ["Si", 0.6664, 0.3334, 0.5951], ["Si", 0.8329, 0.6687, 0.5868], ["Si", 0.8327, 0.1676, 0.5943], ["C", 0.168, 0.6684, 0.5805], ["C", 0.3321, 0.9982, 0.5808], ["C", 0.1649, 0.1661, 0.5809], ["C", 0.3352, 0.4976, 0.5806], ["C", 0.499, 0.833, 0.5804], ["C", 0.5004, 0.3314, 0.5802], ["C", 0.6659, 0.6674, 0.5781], ["C", 0.8298, 0.0007, 0.5792], ["C", 0.6647, 0.1661, 0.5811], ["C", 0.8335, 0.4988, 0.5799], ["C", 0.001, 0.836, 0.5787], ["C", 0.0018, 0.3353, 0.5812], ["Si", 0.1673, 0.6671, 0.5394], ["Si", 0.3334, 0.9996, 0.5396], ["Si", 0.1665, 0.1672, 0.5396], ["Si", 0.3332, 0.4991, 0.5396], ["Si", 0.4997, 0.8337, 0.5394], ["Si", 0.4998, 0.3325, 0.5393], ["Si", 0.6661, 0.6668, 0.5379], ["Si", 0.8325, 0.0005, 0.5389], ["Si", 0.6657, 0.1662, 0.5398], ["Si", 0.8332, 0.4992, 0.5386], ["Si", 0.0007, 0.8342, 0.5381], ["Si", 0.0007, 0.3338, 0.5397], ["C", 0.1667, 0.5, 0.5255], ["C", 0.3333, 0.8333, 0.5255], ["C", 0.1667, 1.0, 0.5255], ["C", 0.3333, 0.3333, 0.5255], ["C", 0.5, 0.6667, 0.5255], ["C", 0.5, 0.1667, 0.5255], ["C", 0.6667, 0.5, 0.5255], ["C", 0.8333, 0.8333, 0.5255], ["C", 0.6667, 1.0, 0.5255], ["C", 0.8333, 0.3333, 0.5255], ["C", 0.0, 0.6667, 0.5255], ["C", 0.0, 0.1667, 0.5255], ["Si", 0.1667, 0.5, 0.4844], ["Si", 0.3333, 0.8333, 0.4844], ["Si", 0.1667, 1.0, 0.4844], ["Si", 0.3333, 0.3333, 0.4844], ["Si", 0.5, 0.6667, 0.4844], ["Si", 0.5, 0.1667, 0.4844], ["Si", 0.6667, 0.5, 0.4844], ["Si", 0.8333, 0.8333, 0.4844], ["Si", 0.6667, 1.0, 0.4844], ["Si", 0.8333, 0.3333, 0.4844], ["Si", 0.0, 0.6667, 0.4844], ["Si", 0.0, 0.1667, 0.4844], ["C", 0.1667, 0.6667, 0.4708], ["C", 0.3333, 0.0, 0.4708], ["C", 0.1667, 0.1667, 0.4708], ["C", 0.3333, 0.5, 0.4708], ["C", 0.5, 0.8333, 0.4708], ["C", 0.5, 0.3333, 0.4708], ["C", 0.6667, 0.6667, 0.4708], ["C", 0.8333, 0.0, 0.4708], ["C", 0.6667, 0.1667, 0.4708], ["C", 0.8333, 0.5, 0.4708], ["C", 0.0, 0.8333, 0.4708], ["C", 0.0, 0.3333, 0.4708], ["Si", 0.1667, 0.6667, 0.4299], ["Si", 0.3333, 0.0, 0.4299], ["Si", 0.1667, 0.1667, 0.4299], ["Si", 0.3333, 0.5, 0.4299], ["Si", 0.5, 0.8333, 0.4299], ["Si", 0.5, 0.3333, 0.4299], ["Si", 0.6667, 0.6667, 0.4299], ["Si", 0.8333, 0.0, 0.4299], ["Si", 0.6667, 0.1667, 0.4299], ["Si", 0.8333, 0.5, 0.4299], ["Si", 0.0, 0.8333, 0.4299], ["Si", 0.0, 0.3333, 0.4299], ["C", 1.0, 0.5, 0.4164], ["C", 0.1667, 0.8333, 0.4164], ["C", 0.0, 0.0, 0.4164], ["C", 0.1667, 0.3333, 0.4164], ["C", 0.3333, 0.6667, 0.4164], ["C", 0.3333, 0.1667, 0.4164], ["C", 0.5, 0.5, 0.4164], ["C", 0.6667, 0.8333, 0.4164], ["C", 0.5, 1.0, 0.4164], ["C", 0.6667, 0.3333, 0.4164], ["C", 0.8333, 0.6667, 0.4164], ["C", 0.8333, 0.1667, 0.4164], ["Si", 1.0, 0.5, 0.3754], ["Si", 0.1667, 0.8333, 0.3754], ["Si", 0.0, 0.0, 0.3754], ["Si", 0.1667, 0.3333, 0.3754], ["Si", 0.3333, 0.6667, 0.3754], ["Si", 0.3333, 0.1667, 0.3754], ["Si", 0.5, 0.5, 0.3754], ["Si", 0.6667, 0.8333, 0.3754], ["Si", 0.5, 1.0, 0.3754], ["Si", 0.6667, 0.3333, 0.3754], ["Si", 0.8333, 0.6667, 0.3754], ["Si", 0.8333, 0.1667, 0.3754], ["C", 0.1667, 0.6667, 0.3617], ["C", 0.3333, 0.0, 0.3617], ["C", 0.1667, 0.1667, 0.3617], ["C", 0.3333, 0.5, 0.3617], ["C", 0.5, 0.8333, 0.3617], ["C", 0.5, 0.3333, 0.3617], ["C", 0.6667, 0.6667, 0.3617], ["C", 0.8333, 0.0, 0.3617], ["C", 0.6667, 0.1667, 0.3617], ["C", 0.8333, 0.5, 0.3617], ["C", 0.0, 0.8333, 0.3617], ["C", 0.0, 0.3333, 0.3617], ["H", 0.1667, 0.6667, 0.3386], ["H", 0.3333, 0.0, 0.3386], ["H", 0.1667, 0.1667, 0.3386], ["H", 0.3333, 0.5, 0.3386], ["H", 0.5, 0.8333, 0.3386], ["H", 0.5, 0.3333, 0.3386], ["H", 0.6667, 0.6667, 0.3386], ["H", 0.8333, 0.0, 0.3386], ["H", 0.6667, 0.1667, 0.3386], ["H", 0.8333, 0.5, 0.3386], ["H", 0.0, 0.8333, 0.3386], ["H", 0.0, 0.3333, 0.3386], ["Si", 0.9978, 0.5052, 0.9984], ["Si", 0.1641, 0.8354, 0.0004], ["Si", 0.0128, 0.0075, 0.0008], ["Si", 0.168, 0.3386, 0.0002], ["Si", 0.3311, 0.6694, 0.9978], ["Si", 0.335, 0.171, 0.0028], ["Si", 0.4999, 0.5025, 0.9986], ["Si", 0.6633, 0.8369, 0.9996], ["Si", 0.4937, 0.0012, 0.9995], ["Si", 0.6668, 0.3371, 0.9985], ["Si", 0.8339, 0.6821, 1.0], ["Si", 0.8369, 0.1672, 0.9988], ["C", 0.1657, 0.668, 0.0131], ["C", 0.3312, 0.0021, 0.0146], ["C", 0.1705, 0.175, 0.0151], ["C", 0.3346, 0.5048, 0.0129], ["C", 0.4968, 0.8359, 0.0131], ["C", 0.5034, 0.3385, 0.0136], ["C", 0.6629, 0.6703, 0.0136], ["C", 0.8371, 0.0014, 0.0127], ["C", 0.6676, 0.1686, 0.0121], ["C", 0.8319, 0.5072, 0.0121], ["C", 0.002, 0.8386, 0.015], ["C", 0.9988, 0.3369, 0.0128], ["Si", 0.1665, 0.6664, 0.054], ["Si", 0.333, 0.0003, 0.0549], ["Si", 0.1676, 0.168, 0.0553], ["Si", 0.3338, 0.5013, 0.054], ["Si", 0.499, 0.8333, 0.0541], ["Si", 0.5005, 0.3341, 0.0545], ["Si", 0.6656, 0.6671, 0.0543], ["Si", 0.834, 0.0001, 0.0541], ["Si", 0.6671, 0.167, 0.0537], ["Si", 0.8331, 0.5014, 0.0537], ["Si", 0.0001, 0.8339, 0.055], ["Si", 0.9996, 0.3341, 0.054], ["C", 0.1667, 0.5, 0.068], ["C", 0.3333, 0.8333, 0.068], ["C", 0.1667, 1.0, 0.068], ["C", 0.3333, 0.3333, 0.068], ["C", 0.5, 0.6667, 0.068], ["C", 0.5, 0.1667, 0.068], ["C", 0.6667, 0.5, 0.068], ["C", 0.8333, 0.8333, 0.068], ["C", 0.6667, 1.0, 0.068], ["C", 0.8333, 0.3333, 0.068], ["C", 0.0, 0.6667, 0.068], ["C", 0.0, 0.1667, 0.068], ["Si", 0.1667, 0.5, 0.1091], ["Si", 0.3333, 0.8333, 0.1091], ["Si", 0.1667, 1.0, 0.1091], ["Si", 0.3333, 0.3333, 0.1091], ["Si", 0.5, 0.6667, 0.1091], ["Si", 0.5, 0.1667, 0.1091], ["Si", 0.6667, 0.5, 0.1091], ["Si", 0.8333, 0.8333, 0.1091], ["Si", 0.6667, 1.0, 0.1091], ["Si", 0.8333, 0.3333, 0.1091], ["Si", 0.0, 0.6667, 0.1091], ["Si", 0.0, 0.1667, 0.1091], ["C", 0.1667, 0.6667, 0.1227], ["C", 0.3333, 0.0, 0.1227], ["C", 0.1667, 0.1667, 0.1227], ["C", 0.3333, 0.5, 0.1227], ["C", 0.5, 0.8333, 0.1227], ["C", 0.5, 0.3333, 0.1227], ["C", 0.6667, 0.6667, 0.1227], ["C", 0.8333, 0.0, 0.1227], ["C", 0.6667, 0.1667, 0.1227], ["C", 0.8333, 0.5, 0.1227], ["C", 0.0, 0.8333, 0.1227], ["C", 0.0, 0.3333, 0.1227], ["Si", 0.1667, 0.6667, 0.1636], ["Si", 0.3333, 0.0, 0.1636], ["Si", 0.1667, 0.1667, 0.1636], ["Si", 0.3333, 0.5, 0.1636], ["Si", 0.5, 0.8333, 0.1636], ["Si", 0.5, 0.3333, 0.1636], ["Si", 0.6667, 0.6667, 0.1636], ["Si", 0.8333, 0.0, 0.1636], ["Si", 0.6667, 0.1667, 0.1636], ["Si", 0.8333, 0.5, 0.1636], ["Si", 0.0, 0.8333, 0.1636], ["Si", 0.0, 0.3333, 0.1636], ["C", 1.0, 0.5, 0.1771], ["C", 0.1667, 0.8333, 0.1771], ["C", 0.0, 0.0, 0.1771], ["C", 0.1667, 0.3333, 0.1771], ["C", 0.3333, 0.6667, 0.1771], ["C", 0.3333, 0.1667, 0.1771], ["C", 0.5, 0.5, 0.1771], ["C", 0.6667, 0.8333, 0.1771], ["C", 0.5, 1.0, 0.1771], ["C", 0.6667, 0.3333, 0.1771], ["C", 0.8333, 0.6667, 0.1771], ["C", 0.8333, 0.1667, 0.1771], ["Si", 1.0, 0.5, 0.2181], ["Si", 0.1667, 0.8333, 0.2181], ["Si", 0.0, 0.0, 0.2181], ["Si", 0.1667, 0.3333, 0.2181], ["Si", 0.3333, 0.6667, 0.2181], ["Si", 0.3333, 0.1667, 0.2181], ["Si", 0.5, 0.5, 0.2181], ["Si", 0.6667, 0.8333, 0.2181], ["Si", 0.5, 1.0, 0.2181], ["Si", 0.6667, 0.3333, 0.2181], ["Si", 0.8333, 0.6667, 0.2181], ["Si", 0.8333, 0.1667, 0.2181], ["C", 0.1667, 0.6667, 0.2318], ["C", 0.3333, 0.0, 0.2318], ["C", 0.1667, 0.1667, 0.2318], ["C", 0.3333, 0.5, 0.2318], ["C", 0.5, 0.8333, 0.2318], ["C", 0.5, 0.3333, 0.2318], ["C", 0.6667, 0.6667, 0.2318], ["C", 0.8333, 0.0, 0.2318], ["C", 0.6667, 0.1667, 0.2318], ["C", 0.8333, 0.5, 0.2318], ["C", 0.0, 0.8333, 0.2318], ["C", 0.0, 0.3333, 0.2318], ["H", 0.1667, 0.6667, 0.255], ["H", 0.3333, 0.0, 0.255], ["H", 0.1667, 0.1667, 0.255], ["H", 0.3333, 0.5, 0.255], ["H", 0.5, 0.8333, 0.255], ["H", 0.5, 0.3333, 0.255], ["H", 0.6667, 0.6667, 0.255], ["H", 0.8333, 0.0, 0.255], ["H", 0.6667, 0.1667, 0.255], ["H", 0.8333, 0.5, 0.255], ["H", 0.0, 0.8333, 0.255], ["H", 0.0, 0.3333, 0.255], ["La", 0.2406, 0.7525, 0.7917], ["Sm", 0.5099, 0.1804, 0.6607], ["O", 0.773, 0.7947, 0.8021], ["O", 0.3349, 0.6545, 0.6292], ["O", 0.665, 0.818, 0.6278], ["Sm", 0.6182, 0.8459, 0.7826], ["O", 0.4963, 0.3915, 0.7995], ["O", 0.5162, 0.9512, 0.9046], ["O", 0.6762, 0.346, 0.6304], ["Sm", 0.8654, 0.962, 0.9395], ["La", 0.2673, 0.843, 0.9256], ["La", 0.9603, 0.1339, 0.738], ["O", 0.3135, 0.4213, 0.9096], ["O", 0.2529, 0.8424, 0.8434], ["O", 0.1962, 0.5075, 0.7927], ["La", 0.3788, 0.4859, 0.663], ["O", 0.7486, 0.3405, 0.784], ["La", 0.7202, 0.9766, 0.6633], ["O", 0.2408, 0.6283, 0.8965], ["O", 0.9776, 0.1354, 0.6871], ["O", 0.7396, 0.8128, 0.9054], ["O", 0.999, 0.5171, 0.6297], ["O", 0.8354, 0.7186, 0.9657], ["La", 0.979, 0.3494, 0.6664], ["O", 0.4854, 0.9298, 0.8004], ["La", 0.2648, 0.2165, 0.9354], ["O", 0.2258, 0.2601, 0.8463], ["O", 0.0617, 0.9826, 0.7446], ["O", 0.7759, 0.5601, 0.7412], ["O", 0.4449, 0.7098, 0.755], ["O", 0.6615, 0.3341, 0.963], ["La", 0.7568, 0.7263, 0.8613], ["O", 0.049, 0.0273, 0.9661], ["La", 0.7551, 0.3404, 0.7295], ["O", 0.4078, 0.2992, 0.686], ["La", 0.947, 0.3378, 0.8019], ["O", 0.9666, 0.8094, 0.6816], ["O", 0.4942, 0.8168, 0.685], ["O", 0.7126, 0.0055, 0.7485], ["Sm", 0.0154, 0.9428, 0.7964], ["O", 0.8303, 0.3558, 0.9061], ["La", 0.4812, 0.9287, 0.7255], ["O", 0.3293, 0.6691, 0.9623], ["O", 0.8416, 0.155, 0.9631], ["Sm", 0.2638, 0.3097, 0.7967], ["O", 0.0106, 0.711, 0.9034], ["La", 0.0761, 0.4106, 0.9276], ["O", 0.1686, 0.3355, 0.9652], ["La", 0.5175, 0.9338, 0.8553], ["O", 0.1418, 0.8295, 0.6296], ["O", 0.4827, 0.1472, 0.8484], ["O", 0.0598, 0.4081, 0.8519], ["O", 0.4736, 0.9991, 0.9646], ["La", 0.2779, 0.7712, 0.6635], ["La", 0.4988, 0.6607, 0.9298], ["La", 0.9703, 0.1507, 0.8612], ["O", 0.6771, 0.1628, 0.6887], ["O", 0.3248, 0.995, 0.6889], ["O", 0.9799, 0.3651, 0.7449], ["O", 0.9716, 0.9805, 0.6273], ["Sm", 0.2475, 0.057, 0.8553], ["La", 0.0023, 0.7432, 0.7285], ["O", 0.6543, 0.5081, 0.8894], ["O", 0.7596, 0.145, 0.8437], ["O", 0.3329, 0.1612, 0.6296], ["O", 0.5351, 0.5117, 0.628], ["La", 0.7427, 0.5629, 0.7903], ["O", 0.8971, 0.5025, 0.6884], ["La", 0.1254, 0.0418, 0.6628], ["La", 0.6957, 0.3415, 0.8647], ["O", 0.2748, 0.0588, 0.9029], ["La", 0.5084, 0.1698, 0.7966], ["O", 0.1718, 0.336, 0.6319], ["O", 0.2404, 0.3226, 0.7475], ["O", 0.1588, 0.8376, 0.9659], ["O", 0.2082, 0.5171, 0.6902], ["La", 0.3165, 0.4978, 0.8634], ["La", 0.3115, 0.1657, 0.7275], ["O", 0.5022, 0.1548, 0.7447], ["O", 0.5002, 0.4978, 0.9633], ["La", 0.6574, 0.145, 0.9341], ["Sm", 0.227, 0.5254, 0.7394], ["O", 0.8351, 0.5497, 0.8386], ["O", 0.0075, 0.1577, 0.794], ["O", 0.8345, 0.1694, 0.6295], ["O", 0.0023, 0.9462, 0.8464], ["O", 0.9903, 0.5045, 0.963], ["O", 0.0186, 0.7406, 0.7844], ["La", 0.0649, 0.6353, 0.8637], ["La", 0.8116, 0.5554, 0.9316], ["O", 0.0075, 0.1576, 0.9111], ["O", 0.5318, 0.716, 0.8507], ["O", 0.2552, 0.0903, 0.7998], ["O", 0.2201, 0.7455, 0.7393], ["O", 0.6574, 0.8438, 0.9642], ["La", 0.8577, 0.6186, 0.6518], ["O", 0.494, 0.9945, 0.6315]]}, "structure_after_r2scan": {"lattice_angstrom": [[9.228, 5.328, 0.0], [-9.228, 5.328, 0.0], [0.0, 0.0, 46.173]], "sites_fractional": [["Si", 0.0051, 0.5012, 0.5942], ["Si", 0.1654, 0.8307, 0.5945], ["Si", 0.9928, 0.9969, 0.5929], ["Si", 0.1668, 0.3296, 0.5953], ["Si", 0.3362, 0.6612, 0.5939], ["Si", 0.3314, 0.1626, 0.5943], ["Si", 0.5071, 0.4972, 0.5935], ["Si", 0.6661, 0.8302, 0.5928], ["Si", 0.4975, 0.9938, 0.5953], ["Si", 0.6646, 0.3288, 0.5948], ["Si", 0.833, 0.667, 0.5831], ["Si", 0.8315, 0.1638, 0.5941], ["C", 0.1691, 0.666, 0.5804], ["C", 0.332, 0.9964, 0.5807], ["C", 0.1644, 0.1631, 0.5806], ["C", 0.3359, 0.4949, 0.5806], ["C", 0.4993, 0.8303, 0.58], ["C", 0.4999, 0.3287, 0.5801], ["C", 0.6661, 0.665, 0.5779], ["C", 0.8303, 0.9986, 0.579], ["C", 0.6646, 0.1635, 0.5808], ["C", 0.8339, 0.498, 0.5805], ["C", 0.0012, 0.8333, 0.579], ["C", 0.0006, 0.3325, 0.581], ["Si", 0.168, 0.6668, 0.5395], ["Si", 0.3336, 0.9991, 0.5397], ["Si", 0.1663, 0.1667, 0.5396], ["Si", 0.3334, 0.4983, 0.5396], ["Si", 0.4997, 0.8335, 0.5394], ["Si", 0.4991, 0.3314, 0.5394], ["Si", 0.6654, 0.6665, 0.5374], ["Si", 0.8326, 0.0006, 0.5389], ["Si", 0.6652, 0.1653, 0.5398], ["Si", 0.8332, 0.4985, 0.5382], ["Si", 0.0013, 0.8345, 0.5378], ["Si", 0.0009, 0.3333, 0.5397], ["C", 0.1667, 0.5, 0.5255], ["C", 0.3333, 0.8333, 0.5255], ["C", 0.1667, 1.0, 0.5255], ["C", 0.3333, 0.3333, 0.5255], ["C", 0.5, 0.6667, 0.5255], ["C", 0.5, 0.1667, 0.5255], ["C", 0.6667, 0.5, 0.5255], ["C", 0.8333, 0.8333, 0.5255], ["C", 0.6667, 1.0, 0.5255], ["C", 0.8333, 0.3333, 0.5255], ["C", 0.0, 0.6667, 0.5255], ["C", 0.0, 0.1667, 0.5255], ["Si", 0.1667, 0.5, 0.4844], ["Si", 0.3333, 0.8333, 0.4844], ["Si", 0.1667, 1.0, 0.4844], ["Si", 0.3333, 0.3333, 0.4844], ["Si", 0.5, 0.6667, 0.4844], ["Si", 0.5, 0.1667, 0.4844], ["Si", 0.6667, 0.5, 0.4844], ["Si", 0.8333, 0.8333, 0.4844], ["Si", 0.6667, 1.0, 0.4844], ["Si", 0.8333, 0.3333, 0.4844], ["Si", 0.0, 0.6667, 0.4844], ["Si", 0.0, 0.1667, 0.4844], ["C", 0.1667, 0.6667, 0.4708], ["C", 0.3333, 0.0, 0.4708], ["C", 0.1667, 0.1667, 0.4708], ["C", 0.3333, 0.5, 0.4708], ["C", 0.5, 0.8333, 0.4708], ["C", 0.5, 0.3333, 0.4708], ["C", 0.6667, 0.6667, 0.4708], ["C", 0.8333, 0.0, 0.4708], ["C", 0.6667, 0.1667, 0.4708], ["C", 0.8333, 0.5, 0.4708], ["C", 0.0, 0.8333, 0.4708], ["C", 0.0, 0.3333, 0.4708], ["Si", 0.1667, 0.6667, 0.4299], ["Si", 0.3333, 0.0, 0.4299], ["Si", 0.1667, 0.1667, 0.4299], ["Si", 0.3333, 0.5, 0.4299], ["Si", 0.5, 0.8333, 0.4299], ["Si", 0.5, 0.3333, 0.4299], ["Si", 0.6667, 0.6667, 0.4299], ["Si", 0.8333, 0.0, 0.4299], ["Si", 0.6667, 0.1667, 0.4299], ["Si", 0.8333, 0.5, 0.4299], ["Si", 0.0, 0.8333, 0.4299], ["Si", 0.0, 0.3333, 0.4299], ["C", 1.0, 0.5, 0.4164], ["C", 0.1667, 0.8333, 0.4164], ["C", 0.0, 0.0, 0.4164], ["C", 0.1667, 0.3333, 0.4164], ["C", 0.3333, 0.6667, 0.4164], ["C", 0.3333, 0.1667, 0.4164], ["C", 0.5, 0.5, 0.4164], ["C", 0.6667, 0.8333, 0.4164], ["C", 0.5, 1.0, 0.4164], ["C", 0.6667, 0.3333, 0.4164], ["C", 0.8333, 0.6667, 0.4164], ["C", 0.8333, 0.1667, 0.4164], ["Si", 1.0, 0.5, 0.3754], ["Si", 0.1667, 0.8333, 0.3754], ["Si", 0.0, 0.0, 0.3754], ["Si", 0.1667, 0.3333, 0.3754], ["Si", 0.3333, 0.6667, 0.3754], ["Si", 0.3333, 0.1667, 0.3754], ["Si", 0.5, 0.5, 0.3754], ["Si", 0.6667, 0.8333, 0.3754], ["Si", 0.5, 1.0, 0.3754], ["Si", 0.6667, 0.3333, 0.3754], ["Si", 0.8333, 0.6667, 0.3754], ["Si", 0.8333, 0.1667, 0.3754], ["C", 0.1667, 0.6667, 0.3617], ["C", 0.3333, 0.0, 0.3617], ["C", 0.1667, 0.1667, 0.3617], ["C", 0.3333, 0.5, 0.3617], ["C", 0.5, 0.8333, 0.3617], ["C", 0.5, 0.3333, 0.3617], ["C", 0.6667, 0.6667, 0.3617], ["C", 0.8333, 0.0, 0.3617], ["C", 0.6667, 0.1667, 0.3617], ["C", 0.8333, 0.5, 0.3617], ["C", 0.0, 0.8333, 0.3617], ["C", 0.0, 0.3333, 0.3617], ["H", 0.1667, 0.6667, 0.3386], ["H", 0.3333, 0.0, 0.3386], ["H", 0.1667, 0.1667, 0.3386], ["H", 0.3333, 0.5, 0.3386], ["H", 0.5, 0.8333, 0.3386], ["H", 0.5, 0.3333, 0.3386], ["H", 0.6667, 0.6667, 0.3386], ["H", 0.8333, 0.0, 0.3386], ["H", 0.6667, 0.1667, 0.3386], ["H", 0.8333, 0.5, 0.3386], ["H", 0.0, 0.8333, 0.3386], ["H", 0.0, 0.3333, 0.3386], ["Si", 0.9984, 0.5027, 0.9979], ["Si", 0.1612, 0.8314, 0.0011], ["Si", 0.0132, 0.0052, 0.0009], ["Si", 0.1689, 0.3388, 0.0004], ["Si", 0.3318, 0.6693, 0.9984], ["Si", 0.3339, 0.1671, 0.0103], ["Si", 0.5, 0.5035, 0.9985], ["Si", 0.664, 0.8363, 0.9993], ["Si", 0.4951, 0.0001, 0.9999], ["Si", 0.6664, 0.3322, 0.9978], ["Si", 0.8343, 0.6779, 0.9997], ["Si", 0.8384, 0.1668, 0.9989], ["C", 0.1653, 0.6662, 0.0133], ["C", 0.3308, 0.9989, 0.0151], ["C", 0.1704, 0.1738, 0.0157], ["C", 0.3352, 0.5041, 0.0131], ["C", 0.4981, 0.8356, 0.0132], ["C", 0.502, 0.3358, 0.013], ["C", 0.6638, 0.669, 0.0132], ["C", 0.8379, 0.0004, 0.0126], ["C", 0.6679, 0.1668, 0.0122], ["C", 0.831, 0.5034, 0.0117], ["C", 0.0007, 0.8361, 0.0153], ["C", 0.0002, 0.336, 0.0129], ["Si", 0.1658, 0.6655, 0.054], ["Si", 0.3327, 0.9985, 0.0559], ["Si", 0.1663, 0.1677, 0.0562], ["Si", 0.3339, 0.5018, 0.0539], ["Si", 0.4998, 0.8334, 0.054], ["Si", 0.5014, 0.3349, 0.0552], ["Si", 0.6656, 0.6674, 0.054], ["Si", 0.8337, 0.9992, 0.0539], ["Si", 0.6678, 0.1667, 0.0537], ["Si", 0.8333, 0.5005, 0.0533], ["Si", 0.9992, 0.8329, 0.055], ["Si", 1.0, 0.3344, 0.0539], ["C", 0.1667, 0.5, 0.068], ["C", 0.3333, 0.8333, 0.068], ["C", 0.1667, 1.0, 0.068], ["C", 0.3333, 0.3333, 0.068], ["C", 0.5, 0.6667, 0.068], ["C", 0.5, 0.1667, 0.068], ["C", 0.6667, 0.5, 0.068], ["C", 0.8333, 0.8333, 0.068], ["C", 0.6667, 1.0, 0.068], ["C", 0.8333, 0.3333, 0.068], ["C", 0.0, 0.6667, 0.068], ["C", 0.0, 0.1667, 0.068], ["Si", 0.1667, 0.5, 0.1091], ["Si", 0.3333, 0.8333, 0.1091], ["Si", 0.1667, 1.0, 0.1091], ["Si", 0.3333, 0.3333, 0.1091], ["Si", 0.5, 0.6667, 0.1091], ["Si", 0.5, 0.1667, 0.1091], ["Si", 0.6667, 0.5, 0.1091], ["Si", 0.8333, 0.8333, 0.1091], ["Si", 0.6667, 1.0, 0.1091], ["Si", 0.8333, 0.3333, 0.1091], ["Si", 0.0, 0.6667, 0.1091], ["Si", 0.0, 0.1667, 0.1091], ["C", 0.1667, 0.6667, 0.1227], ["C", 0.3333, 0.0, 0.1227], ["C", 0.1667, 0.1667, 0.1227], ["C", 0.3333, 0.5, 0.1227], ["C", 0.5, 0.8333, 0.1227], ["C", 0.5, 0.3333, 0.1227], ["C", 0.6667, 0.6667, 0.1227], ["C", 0.8333, 0.0, 0.1227], ["C", 0.6667, 0.1667, 0.1227], ["C", 0.8333, 0.5, 0.1227], ["C", 0.0, 0.8333, 0.1227], ["C", 0.0, 0.3333, 0.1227], ["Si", 0.1667, 0.6667, 0.1636], ["Si", 0.3333, 0.0, 0.1636], ["Si", 0.1667, 0.1667, 0.1636], ["Si", 0.3333, 0.5, 0.1636], ["Si", 0.5, 0.8333, 0.1636], ["Si", 0.5, 0.3333, 0.1636], ["Si", 0.6667, 0.6667, 0.1636], ["Si", 0.8333, 0.0, 0.1636], ["Si", 0.6667, 0.1667, 0.1636], ["Si", 0.8333, 0.5, 0.1636], ["Si", 0.0, 0.8333, 0.1636], ["Si", 0.0, 0.3333, 0.1636], ["C", 1.0, 0.5, 0.1771], ["C", 0.1667, 0.8333, 0.1771], ["C", 0.0, 0.0, 0.1771], ["C", 0.1667, 0.3333, 0.1771], ["C", 0.3333, 0.6667, 0.1771], ["C", 0.3333, 0.1667, 0.1771], ["C", 0.5, 0.5, 0.1771], ["C", 0.6667, 0.8333, 0.1771], ["C", 0.5, 1.0, 0.1771], ["C", 0.6667, 0.3333, 0.1771], ["C", 0.8333, 0.6667, 0.1771], ["C", 0.8333, 0.1667, 0.1771], ["Si", 1.0, 0.5, 0.2181], ["Si", 0.1667, 0.8333, 0.2181], ["Si", 0.0, 0.0, 0.2181], ["Si", 0.1667, 0.3333, 0.2181], ["Si", 0.3333, 0.6667, 0.2181], ["Si", 0.3333, 0.1667, 0.2181], ["Si", 0.5, 0.5, 0.2181], ["Si", 0.6667, 0.8333, 0.2181], ["Si", 0.5, 1.0, 0.2181], ["Si", 0.6667, 0.3333, 0.2181], ["Si", 0.8333, 0.6667, 0.2181], ["Si", 0.8333, 0.1667, 0.2181], ["C", 0.1667, 0.6667, 0.2318], ["C", 0.3333, 0.0, 0.2318], ["C", 0.1667, 0.1667, 0.2318], ["C", 0.3333, 0.5, 0.2318], ["C", 0.5, 0.8333, 0.2318], ["C", 0.5, 0.3333, 0.2318], ["C", 0.6667, 0.6667, 0.2318], ["C", 0.8333, 0.0, 0.2318], ["C", 0.6667, 0.1667, 0.2318], ["C", 0.8333, 0.5, 0.2318], ["C", 0.0, 0.8333, 0.2318], ["C", 0.0, 0.3333, 0.2318], ["H", 0.1667, 0.6667, 0.255], ["H", 0.3333, 0.0, 0.255], ["H", 0.1667, 0.1667, 0.255], ["H", 0.3333, 0.5, 0.255], ["H", 0.5, 0.8333, 0.255], ["H", 0.5, 0.3333, 0.255], ["H", 0.6667, 0.6667, 0.255], ["H", 0.8333, 0.0, 0.255], ["H", 0.6667, 0.1667, 0.255], ["H", 0.8333, 0.5, 0.255], ["H", 0.0, 0.8333, 0.255], ["H", 0.0, 0.3333, 0.255], ["La", 0.2437, 0.7304, 0.7903], ["Sm", 0.5099, 0.1672, 0.6614], ["O", 0.7752, 0.7667, 0.8047], ["O", 0.3359, 0.6474, 0.6288], ["O", 0.6654, 0.8107, 0.627], ["Sm", 0.6264, 0.8335, 0.7851], ["O", 0.5079, 0.3749, 0.802], ["O", 0.5166, 0.9049, 0.9076], ["O", 0.6766, 0.3399, 0.63], ["Sm", 0.87, 0.934, 0.9385], ["La", 0.2589, 0.8188, 0.9281], ["La", 0.9605, 0.1124, 0.7373], ["O", 0.3103, 0.3925, 0.9104], ["O", 0.2526, 0.8256, 0.8454], ["O", 0.1949, 0.4889, 0.7934], ["La", 0.3718, 0.4596, 0.6614], ["O", 0.7494, 0.3175, 0.7843], ["La", 0.722, 0.9629, 0.6631], ["O", 0.24, 0.6042, 0.8979], ["O", 0.9752, 0.1182, 0.6863], ["O", 0.7326, 0.7547, 0.9081], ["O", 0.0013, 0.5115, 0.6296], ["O", 0.8386, 0.7105, 0.9653], ["La", 0.9756, 0.3338, 0.6655], ["O", 0.4802, 0.9087, 0.8023], ["La", 0.3111, 0.2342, 0.9407], ["O", 0.2241, 0.2352, 0.8465], ["O", 0.0539, 0.956, 0.7431], ["O", 0.7719, 0.5371, 0.7406], ["O", 0.4426, 0.6947, 0.7577], ["O", 0.65, 0.3209, 0.9625], ["La", 0.7517, 0.6938, 0.8608], ["O", 0.0612, 0.0314, 0.967], ["La", 0.7533, 0.3178, 0.7298], ["O", 0.396, 0.2772, 0.6871], ["La", 0.9495, 0.3174, 0.8008], ["O", 0.9587, 0.789, 0.6806], ["O", 0.4946, 0.8003, 0.6849], ["O", 0.7154, 0.986, 0.7485], ["Sm", 0.0222, 0.9214, 0.7975], ["O", 0.8222, 0.3366, 0.9074], ["La", 0.4839, 0.9082, 0.7259], ["O", 0.3317, 0.6706, 0.963], ["O", 0.8461, 0.1594, 0.9634], ["Sm", 0.2742, 0.3004, 0.7964], ["O", 0.0121, 0.695, 0.904], ["La", 0.0576, 0.3774, 0.9278], ["O", 0.1742, 0.3289, 0.9655], ["La", 0.5088, 0.9058, 0.8564], ["O", 0.1443, 0.8249, 0.6296], ["O", 0.484, 0.1246, 0.8507], ["O", 0.051, 0.3833, 0.8526], ["O", 0.4691, 0.9995, 0.9653], ["La", 0.2721, 0.752, 0.6636], ["La", 0.4905, 0.6615, 0.9281], ["La", 0.9613, 0.1231, 0.8592], ["O", 0.684, 0.147, 0.6891], ["O", 0.3186, 0.9733, 0.6893], ["O", 0.9811, 0.3461, 0.7441], ["O", 0.9717, 0.9765, 0.6274], ["Sm", 0.2498, 0.0409, 0.8619], ["La", 0.998, 0.7194, 0.727], ["O", 0.6517, 0.472, 0.8871], ["O", 0.7481, 0.107, 0.8423], ["O", 0.3308, 0.1604, 0.6296], ["O", 0.5424, 0.5095, 0.6279], ["La", 0.7486, 0.5422, 0.7899], ["O", 0.8921, 0.4882, 0.6874], ["La", 0.1233, 0.023, 0.663], ["La", 0.7073, 0.3181, 0.8632], ["O", 0.2935, 0.0566, 0.9093], ["La", 0.5102, 0.1479, 0.7977], ["O", 0.1671, 0.3287, 0.631], ["O", 0.2379, 0.2984, 0.747], ["O", 0.1573, 0.8363, 0.9668], ["O", 0.2061, 0.5024, 0.6876], ["La", 0.3089, 0.47, 0.8643], ["La", 0.3068, 0.1356, 0.7295], ["O", 0.5066, 0.1327, 0.7451], ["O", 0.4981, 0.4918, 0.9631], ["La", 0.6556, 0.12, 0.9339], ["Sm", 0.2293, 0.5062, 0.7372], ["O", 0.8424, 0.534, 0.8382], ["O", 0.0027, 0.1332, 0.7941], ["O", 0.8302, 0.1601, 0.6293], ["O", 0.0012, 0.9212, 0.8487], ["O", 0.9922, 0.4988, 0.9626], ["O", 0.0205, 0.7145, 0.7831], ["La", 0.0656, 0.6163, 0.8642], ["La", 0.7981, 0.5388, 0.9303], ["O", 0.9621, 0.1304, 0.9086], ["O", 0.5248, 0.6887, 0.8526], ["O", 0.2665, 0.0807, 0.7921], ["O", 0.2207, 0.7276, 0.7374], ["O", 0.6582, 0.8439, 0.9637], ["La", 0.8498, 0.5971, 0.6511], ["O", 0.4917, 0.9859, 0.6308]]}, "definitions": "The barrier for holes is the channel's valence edge less the insulator's, and that for electrons is the insulator's conduction edge less the channel's. By our own rule, the glass's valence edge passes over one filled level for every 20 anions, which in oxides usually puts it 0.2 to 0.7 eV under the highest, and with nitrogen can put it further. Its conduction edge passes over up to as many empty levels that are spread over fewer than ten atoms.", "notes_on_the_results": {"caveats": ["Half or more of this design's stacks partly crystallised, so its mean barriers aren't those of a wholly amorphous insulator."]}, "run_times": ["r²SCAN and HSE06 on the channel's crystal in our DFT code (8 atoms): 8 s on 16 vCPUs (Intel Xeon).", "melt, quench and vibrations of the glass with PET-MAD, 6 runs (90 atoms): 1,674 to 1,742 s each on 4 vCPUs (AMD EPYC).", "r²SCAN relaxation of the glass in our DFT code, 6 runs (90 atoms): 443 to 1,576 s each on 16 vCPUs (AMD EPYC, Intel Xeon).", "levels of the glass in our DFT code, once with HSE06 and twice with dielectric-dependent PBE0, 6 runs (90 atoms): 306 to 807 s each on 16 vCPUs (AMD EPYC, Intel Xeon).", "melt and quench of the insulator on the channel with PET-MAD, 10 runs (265 atoms): 685 to 6,556 s each on 16 vCPUs (AMD EPYC, Intel Xeon).", "r²SCAN relaxation of the stack in our DFT code, 10 runs (361 atoms): 287 to 1,884 s each on 16 vCPUs (AMD EPYC, Intel Xeon)."]}